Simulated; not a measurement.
{"formula": "CaZnOS", "space_group": "Cmc2_1", "property": "electric field gradients and quadrupole couplings", "method": {"name": "r²SCAN", "program": "dft", "known_error": "In our tests on 74 crystals, 83 quadrupole couplings of various elements lay typically 10% from the measured ones, and within 25% four times in five, though small ones can be far off."}, "notes": ["The gradients are for atoms at rest. Vzz is the tensor's principal value of largest size. A coupling is the size of eQVzz/h, for the isotope's tabulated quadrupole moment Q (Stone, IAEA, INDC(NDS)-0833, 2021).", "The remaining notes are on the crystal's structure and ground state.", "The gap in r²SCAN is typically 20 to 30% too narrow, by our tests."], "structure": {"cell": {"a": 3.75, "b": 13.137, "c": 5.711}, "sites": [["Ca", "4a", 0, 0.1581, 0], ["Zn", "4a", 0, 0.4357, 0.0911], ["O", "4a", 0, 0.4348, 0.4376], ["S", "4a", 0, 0.1671, 0.495]], "relaxed_in": "r²SCAN", "starting_structure": "a calculated one from the Open Quantum Materials Database"}, "values": {"sites": {"Ca": {"Vzz_1e21_V_per_m2": -3.48, "asymmetry": 0.71, "isotope": "43Ca", "quadrupole_coupling_size_MHz": 3.44, "highest_NQR_line_MHz": 0.698}, "Zn": {"Vzz_1e21_V_per_m2": -5.81, "asymmetry": 0.48, "Vzz_axis": "at 18° to its shortest bond (to O)", "isotope": "67Zn", "quadrupole_coupling_size_MHz": 17.1, "highest_NQR_line_MHz": 4.93}, "O": {"Vzz_1e21_V_per_m2": 5.35, "asymmetry": 0.8, "isotope": "17O", "quadrupole_coupling_size_MHz": 3.31, "highest_NQR_line_MHz": 0.906}, "S": {"Vzz_1e21_V_per_m2": -4.31, "asymmetry": 0.61, "isotope": "33S", "quadrupole_coupling_size_MHz": 7.23, "highest_NQR_line_MHz": 3.83}}}, "ground_state": {"method": "r²SCAN", "program": "dft", "energy_above_hull_meV_per_atom": 24, "magnetic_order": "none"}, "notes_on_the_results": {"notes": ["The remaining notes are on the crystal's structure and ground state.", "Another structure of this formula, one from the Materials Project in space group P6_3mc, lies 19 meV per atom below the crystal."]}, "run_times": {"this_property": ["r²SCAN single point with electric field gradients (8 atoms, 320 k-points): 16 s on 4 vCPUs (AMD EPYC)."]}}